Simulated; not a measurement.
{"formula": "Mg4AlSn", "space_group": "P4/mmm", "property": "electric field gradients and quadrupole couplings", "method": {"name": "r²SCAN", "program": "dft", "known_error": "In our tests on 74 crystals, 83 quadrupole couplings of various elements lay typically 10% from the measured ones, and within 25% four times in five, though small ones can be far off."}, "notes": ["The gradients are for atoms at rest. Vzz is the tensor's principal value of largest size. A coupling is the size of eQVzz/h, for the isotope's tabulated quadrupole moment Q (Stone, IAEA, INDC(NDS)-0833, 2021).", "Spin–orbit coupling is left out, which can move the gradients at and beside Sn. In our tests it moved some heavy elements' by next to nothing, and Bi's in Bi₂Se₃ by over half."], "caution": "Some of these results are doubtful; see the notes after them.", "structure": {"cell": {"a": 4.707, "c": 6.785}, "sites": [["Mg", "4i", 0, 0.5, 0.2433], ["Al", "1a", 0, 0, 0], ["Sn", "1d", 0.5, 0.5, 0.5]], "relaxed_in": "r²SCAN", "starting_structure": "a calculated one from the Alexandria database"}, "values": {"sites": {"Mg": {"Vzz_1e21_V_per_m2": 0.16, "asymmetry": 0.07, "isotope": "25Mg", "quadrupole_coupling_size_MHz": 0.757, "highest_NQR_line_MHz": 0.227}, "Al": {"Vzz_1e21_V_per_m2": -0.99, "asymmetry": 0.0, "Vzz_axis": "along c", "isotope": "27Al", "quadrupole_coupling_size_MHz": 3.51, "highest_NQR_line_MHz": 1.05}, "Sn": {"Vzz_1e21_V_per_m2": 2.05, "asymmetry": 0.0}}}, "ground_state": {"method": "r²SCAN", "program": "dft", "energy_above_hull_meV_per_atom": 89, "magnetic_order": "none"}, "notes_on_the_results": {"notes": ["By Löwdin's projections, Al's p orbital along the axis of Vzz holds 1.36 electrons, and the two across it 1.26 each on average. These counts move charge from anions to cations, so they compare only between sites with like neighbours, and to about 0.03 electron. In our tests an imbalance of under 0.2 electron followed the gradient poorly.", "At Mg and Sn, a coarser mesh of k-points may change the gradient by up to a quarter, or by 0.04 × 10²¹ V/m² where it is small."]}, "run_times": {"this_property": ["r²SCAN single point with electric field gradients (6 atoms, 2,592 k-points): 6 s on 16 vCPUs (AMD EPYC).", "r²SCAN single point with electric field gradients (6 atoms, 1,200 k-points): 23 s on 4 vCPUs (Intel Xeon).", "r²SCAN single point (6 atoms, 576 k-points): 17 s on 4 vCPUs (Intel Xeon).", "Together these used 4.3 vCPU-minutes."]}}